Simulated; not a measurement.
{"formula": "Pt2CoGa", "space_group": "P4/mmm", "property": "relaxed structure and formation energy", "method": {"name": "r²SCAN", "program": "our DFT code", "known_error": "On magnetic metals in our tests, it missed measured formation enthalpies by 0.08 eV per atom and volumes by 2% on average. Its competing phases and elements may have used any of our builds. Put on one zero, their energies agreed within 0.13 meV per atom in nine of ten, but about one magnetic run in fifty ended in another state."}, "notes": ["A learned potential took the relaxation's first steps, and DFT finished it. No distortion of lower symmetry was looked for, except any that an order of spins or orbitals brings, so the crystal may be unstable against one.", "The values with spin–orbit coupling rest on a further run, with no atom moved and the spins started along c. All the others leave it out. In our tests on six compounds, our DFT code and VASP differed by 0.01 eV per atom on average in the coupling's effect on the formation energy.", "The hull is built from a list of measured and predicted phases of these elements, in the same method. Most of those were relaxed by a learned potential and then loosely by DFT, which in a few left the potential's cell as it was.", "In our tests the cohesive energies of 22 transition metals missed by 0.4 eV per atom on average, and a compound carries its elements' errors in proportion.", "The states at the Fermi level are averaged over about 0.1 eV.", "The formation energy is relative to fcc Pt, ferromagnetic fcc Co (lower in r²SCAN than its usual form) and α-Ga.", "r²SCAN puts the magnetic metals Cr, Fe and Co too low in energy beside many of their compounds, so one that has been made can seem unstable, most of all where that element is among its competing phases. In our tests, the formation energies of CoSb, Co₂P, Zr₂Co, HfCo₂, FeGe, FeSi and Cr₃Si lay about 0.1 to 0.2 eV per atom above measured ones, but those of Pt's alloys with Cr or Fe (CrPt₃, FePt, FePt₃ and Fe₃Pt) lay about as far below.", "r²SCAN can give a metal moments that are too large, or that the real one lacks, and can choose the wrong order."], "values": {"formation_energy_eV_per_atom": -0.419, "energy_above_hull_meV_per_atom": 28, "cohesive_energy_eV_per_atom": 5.15, "band_gap_eV": 0.0, "states_at_fermi_level_per_eV_per_atom": 0.27, "unenhanced_sommerfeld_coefficient_mJ_per_K2_per_mol_of_atoms": 0.64, "density_g_per_cm3": 15.35, "volume_Å3_per_atom": 14.03, "magnetic_order": "antiferromagnetic", "kind_of_order_is_decided_in_this_method": true, "net_moment_μB_per_formula_unit": 0.0, "formation_energy_with_spin_orbit_eV_per_atom": -0.394, "band_gap_with_spin_orbit_eV": 0.0, "states_at_fermi_level_with_spin_orbit_per_eV_per_atom": 0.28, "dimensions_of_bonding": 3, "is_polar": false, "nearest_neighbours_Å": {"Pt–Co": 2.68, "Pt–Ga": 2.68}, "neighbours": {"Pt": "4 Co at 2.68 Å, 4 Ga at 2.68 Å and 4 Pt at 2.78 Å [cuboctahedron]", "Co": "8 Pt at 2.68 Å and 4 Ga at 2.78 Å [cuboctahedron]", "Ga": "8 Pt at 2.68 Å and 4 Co at 2.78 Å [cuboctahedron]"}, "shortest_distances_of_other_pairs_Å": {"Co–Co": 3.63, "Ga–Ga": 3.63}, "lowest_mixture_of_other_formulas": [{"formula": "Pt3Ga2", "space_group": "P6_3/mmc", "share_of_atoms": 0.417, "formation_energy_eV_per_atom": -0.632, "structure_is_by_analogy": true}, {"formula": "Co3Pt", "space_group": "P6_3/mmc", "share_of_atoms": 0.333, "formation_energy_eV_per_atom": -0.117, "structure_is_from": "the Materials Project"}, {"formula": "Pt2Ga", "space_group": "Pnma", "share_of_atoms": 0.25, "formation_energy_eV_per_atom": -0.576, "structure_is_by_analogy": true}], "energy_above_that_mixture_meV_per_atom": 28}, "structure": {"cell": {"a": 3.932, "c": 3.63}, "sites": [["Pt", "2e", 0, 0.5, 0.5], ["Co", "1a", 0, 0, 0], ["Ga", "1c", 0.5, 0.5, 0]], "relaxed_in": "r²SCAN", "before_relaxation": {"source": "a calculated one from the Alexandria database", "space_group": "P4/mmm", "cell": {"a": 3.917, "c": 3.715}, "sites": [["Pt", "2e", 0, 0.5, 0.5], ["Co", "1a", 0, 0, 0], ["Ga", "1c", 0.5, 0.5, 0]]}}, "notes_on_the_results": {"notes": ["Another structure of this formula, one built by analogy in space group Fm-3m, lies 98 meV per atom above the crystal.", "Its electrons could fill whole bands, but these overlap the next by at least 1.48 eV."]}, "run_times": {"relaxation_and_ground_state": ["The learned potential PET-OMat, first guess at the structure, which DFT may not use (4 atoms): 7 s on 4 vCPUs (AMD EPYC).", "Our DFT code, r²SCAN single point, 9 runs: from 6 s (4 atoms, 768 k-points, light settings) to 29 s (8 atoms, 784 k-points, spin-polarised) on 4 vCPUs (Intel Xeon), summing to 2.2 min.", "Our DFT code, r²SCAN single point (8 atoms, 770 k-points, spin-polarised): 12 s on 16 vCPUs (Intel Xeon).", "Our DFT code, r²SCAN relaxation (4 atoms, 640 k-points, spin-polarised, 7 steps): 18 s on 4 vCPUs (Intel Xeon).", "Our DFT code, r²SCAN relaxation, 4 runs (spin-polarised): from 20 s (8 atoms, 320 k-points, 6 steps) to 37 s (8 atoms, 784 k-points, 5 steps) on 16 vCPUs (Intel Xeon), summing to 1.8 min.", "Our DFT code, r²SCAN single point with band energies (8 atoms, 784 k-points, bands at 194 k-points, spin-polarised): 17 s on 16 vCPUs (Intel Xeon).", "Our DFT code, r²SCAN single point with density of states (8 atoms, 250 k-points, 2,000-point k-mesh for the density of states, spin-polarised): 12 s on 16 vCPUs (Intel Xeon).", "Our DFT code, r²SCAN+SOC single point with density of states (8 atoms, 250 k-points, 2,000-point k-mesh for the density of states): 30 s on 16 vCPUs (Intel Xeon).", "Together these used 59 vCPU-minutes."]}}